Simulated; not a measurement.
{"formula": "Ba2SiO4", "space_group": "Pnma", "property": "point defect", "of": {"defect": "C on O's site", "site": ["O", "4c", 0.4885, 0.25, 0.584]}, "method": {"name": "r²SCAN supercell at one k-point, searched from several starting structures in PBEsol, relaxed in VASP, given its energies by single points in our DFT code, corrected for its size, and set against HSE06's band edges, with VASP's changes of energy in a larger supercell of 112 atoms", "program": "VASP 6.6.1 for the supercells' structures, with our DFT code for their energies, our DFT code for the band edges and the permittivity, and pydefect 0.10.1 for the correction", "known_error": "Twenty-four acceptors' levels were 0.26 eV from measured ones on average, and mostly too deep; formation energies were 0.5 eV off for Schottky and Frenkel pairs, nearly all in halides, and a like calculation of neutral oxygen vacancies was 0.8 eV off; those tests had no larger supercell, with which 21 acceptors' error fell from 0.22 to 0.16 eV. All those tests but the oxygen vacancies' had VASP's energies for the supercells, and not our DFT code's. The cells weren't relaxed again in our DFT code, which would usually change the energies only slightly. A capture's relaxation and emission peak are more sensitive to that."}, "notes": ["The remaining notes are on the crystal's structure and ground state.", "The gap in r²SCAN is typically 20 to 30% too narrow, by our tests."], "caution": "Some of these results are doubtful; see the notes after them.", "structure": {"cell": {"a": 7.521, "b": 5.802, "c": 10.257}, "sites": [["Ba", "4c", 0.0086, 0.25, 0.1943], ["Ba", "4c", 0.3389, 0.25, 0.9155], ["Si", "4c", 0.272, 0.25, 0.5794], ["O", "4c", 0.1941, 0.25, 0.4291], ["O", "4c", 0.4885, 0.25, 0.584], ["O", "8d", 0.1929, 0.0189, 0.6498]], "relaxed_in": "r²SCAN", "starting_structure": "a calculated one from the Materials Project"}, "values": {"host_band_gap_eV": 6.42, "stable_charges": null, "transition_levels": [{"charges": "+4/+2", "above_valence_band_eV": null, "below_conduction_band_eV": null}, {"charges": "+2/+1", "above_valence_band_eV": null, "below_conduction_band_eV": null}, {"charges": "+1/0", "above_valence_band_eV": 2.76, "below_conduction_band_eV": 3.66}, {"charges": "0/-1", "above_valence_band_eV": 3.72, "below_conduction_band_eV": 2.7}, {"charges": "-1/-2", "above_valence_band_eV": 4.42, "below_conduction_band_eV": 2.0}], "formation_energy_with_fermi_level_at_valence_band_top_eV": {"+4": -5.98, "+3": -3.81, "+2": null, "+1": 0.47, "0": 3.22, "-1": 6.94, "-2": 11.36}, "formation_energy_with_fermi_level_in_mid_gap_eV": 3.22, "growth_for_these_energies": {"favours_the_defect": "most", "chemical_potentials_from_elements_at_0_K_eV": {"C": -0.12, "O": -5.37}, "in_equilibrium_with": ["solid BaC₆ from the Materials Project", "solid Ba₃Si₂ (structure by analogy)", "solid BaSi from the Materials Project"]}, "unpaired_electrons": {"+4": 0, "+2": 0, "+1": 1, "0": 2, "-1": 1, "-2": 0}, "capture_of_a_carrier": {"charge_before": 1, "captures": "electron", "zero_phonon_line_eV": 3.66, "relaxation_energy_eV": null, "mean_phonon_energy_meV": null, "huang_rhys_factor": null, "classical_barrier_to_nonradiative_capture_eV": null, "emission_peak_if_radiative_eV": null, "emission_width_at_300_K_eV": null}}, "ground_state": {"method": "r²SCAN", "program": "our DFT code", "energy_above_hull_meV_per_atom": 0, "magnetic_order": "none"}, "notes_on_the_results": {"notes": ["Charges from +4 to −2 were calculated, in a supercell of 56 atoms whose images lie 9.5 Å apart. There, at one mean-value k-point, away from Γ, VASP relaxed 99 defect structures with PBEsol, and then, with r²SCAN, the best at each charge that the defect held. A relaxation stops, often at its first step in the second functional, once it is predicted to gain under 4 meV more in the first or 8 meV in the second, and that gain is counted. One that runs out of steps may have up to 50 meV left. The size correction (after Kumagai and Oba) uses a static permittivity of 12.5 to 18.2 by axis. Each of three sites of O had its own search through the charges. The numbers here are for the site O2, on which the defect costs least in r²SCAN, to within 0.05 eV, at a charge of 0.", "Aligned by the mean electrostatic potential, HSE06's valence-band top lies 0.78 eV below r²SCAN's, and its conduction-band bottom 0.29 eV above r²SCAN's, whose gap is 5.35 eV with the supercell's settings. Unless it is said below, a deep level stays put while those edges move, so its depth changes by that edge's shift.", "The formation energies and levels are from single points in our DFT code with r²SCAN, at the same k-point, on the structures that VASP relaxed: the perfect cell's and the defect's at charges of +4, +3, +2, +1, 0, −1 and −2. The elements' energies are our DFT code's too, as the chemical potentials are. The structures, the spins, the orbitals that decide which states count, the changes in the larger supercell and the relaxation that follows a capture are VASP's. So are r²SCAN's own gap and band edges above, and the energy by which the perfect crystal traps a carrier, which therefore compares only roughly with the energies here. Any other structure's energy is VASP's, plus the two codes' difference at the nearest of those charges.", "With r²SCAN, VASP also relaxed the states that are stable or nearly so in a larger supercell, of 112 atoms whose images lie 12.7 Å apart, and corrected them likewise. That changed their energies by −0.42 eV at +4, −0.21 eV at +3, −0.10 eV at +2, −0.05 eV at +1, 0.00 eV at 0, +0.01 eV at −1 and −0.03 eV at −2. The results include those changes, while the structures, the relaxation that follows a capture and any other state's energy are the first cell's. Counting from the valence-band top, the first cell alone gave (+4/+3) at 1.96 eV; (+3/+1) at 2.06 eV; (+1/0) at 2.71 eV; (0/−1) at 3.71 eV; (−1/−2) at 4.46 eV. Not all of that is settled. A still larger cell might move (+4/+1) by up to as much again, either way.", "At a charge of −2, it has 1 Si at 1.75 Å and 1 Ba at 2.60 Å, where O had 1 Si at 1.63 Å and 1 Ba at 2.64 Å. At a charge of −1, with one unpaired electron and 69% of the atoms' spin on one C, it has 1 Si at 1.79 Å, where O had 1 Si at 1.63 Å. At a charge of 0, with two unpaired electrons and 73% of the atoms' spin on one C, it has 1 Si at 1.84 Å, where O had 1 Si at 1.63 Å. At a charge of +1, with one unpaired electron and 66% of the atoms' spin on one C, it has 1 O at 1.51 Å, where O had 1 Si at 1.63 Å (of which 1 Si is now 1.90 Å away), and lies 0.9 Å off the site, and 2 O atoms have moved 0.8 to 1.0 Å off their sites. At a charge of +4, it has 2 O at 1.29 Å, where O had 1 Si at 1.63 Å (of which 1 Si is now 1.91 Å away), and lies 0.4 Å off the site, and 4 O atoms have moved 2.2 to 2.3 Å towards the defect's site.", "At a charge of +1 the defect can capture an electron from the conduction-band bottom, which frees 3.66 eV. The energy that the atoms then give to phonons is uncertain, since before they move the captured carrier may lie partly in a band, so it isn't given, and nor is what follows from it. Any error in HSE06's gap passes into these energies. The electron is taken from its band's edge, though by this method it first traps itself in this crystal, by perhaps 0.21 eV, which would lower the zero-phonon line by as much.", "The levels on the other sites are only for information, and are from r²SCAN's energies in the first supercell, counted from HSE06's valence-band top. On O1 it costs 0.22 eV more in mid-gap, and has (+4/+3) at 0.80 eV; (+3/+2) at 2.17 eV; (+2/0) at 2.33 eV; (0/−1) at 3.62 eV; (−1/−2) at 4.42 eV. On O3 it costs 0.67 eV more in mid-gap, and has (+4/+3) at 1.19 eV; (+3/+2) at 2.23 eV; (+2/+1) at 2.35 eV; (+1/−1) at 2.90 eV; (−1/−2) at 4.52 eV, though that isn't settled. On O3 the levels aren't settled, since at a charge of +4 the whole cell rearranged. Started from the same rearrangement, the perfect supercell gains nothing that matters in PBEsol, so the rearrangement is the defect's own, and reaches too far for this cell. So a lower state on another site may have been missed.", "The closed shell at a charge of +2 came out unstable beside a stable open one, from whose structure it wasn't started. So a lower form or spin of it may have been missed, and its energy and levels aren't settled.", "These numbers aren't settled, and are only for information. The charges that came out stable are +4, +1, 0, −1 and −2. With the Fermi level at the valence-band top, the formation energy came out at −1.50 eV at a charge of +2. Counted from the valence-band top, the runs put the level (+4/+1) at 2.15 eV.", "O₂ is taken as no richer than at 1000 K and 1 bar, and all else is at 0 K. With the Fermi level less than 1.50 eV above the valence-band top, or less than 0.74 eV below the conduction-band bottom, its energy is below zero, so it would form until it had pushed the Fermi level back.", "The size correction reaches 2.4 eV in the first supercell, so the energy at a charge of +4 is less sure. Its structure at a charge of +2 isn't described here, and may differ by bonds that are broken or made. No charge more positive than +4 was calculated, though it may reach one, so a level may be missing, and the formation energy too high. Each charge's spin was chosen at a k-point that splits degenerate levels, and in PBEsol unless another came close there, so a higher one may be the true one. Only the nearest neighbours are listed, so longer bonds may be left out. An element's sites are numbered in the order in which the structure lists them. HSE06 often makes so wide a gap too narrow, by a few tenths of an eV or, in the widest, by over 2 eV, so levels may lie further from one edge or both than is given, and one just inside the true gap may be missed. The edges' error also passes into the formation energies of charged states, and of those with a shallow or localised carrier."]}, "run_times": {"this_property": ["Our DFT code, r²SCAN single point, 9 runs: from 17 s (56 atoms, 1 k-point, charged cell) to 48 s (56 atoms, 1 k-point, spin-polarised, charged cell) on 4 vCPUs, summing to 4.7 min.", "Our DFT code, HSE06 single point with band energies (28 atoms, 18 k-points, bands at 7 k-points): 2.0 min on 16 vCPUs (AMD EPYC 9R45).", "Our DFT code, r²SCAN single point with band energies (28 atoms, 54 k-points, bands at 4 k-points): 20 s on 4 vCPUs (Intel Xeon 6975P-C).", "Our DFT code, r²SCAN DFPT Γ-point phonons, permittivity and Born charges with their ground state (28 atoms, 24 k-points, further k-points of its own for the field's response): 4.1 min on 4 vCPUs (Intel Xeon 6975P-C).", "pydefect, finite-size charge corrections, 105 runs: 2 to 4 s each on 4 vCPUs, summing to 4.5 min.", "Its runs, timed or not, include those on the perfect crystal, and any on an element, but not those behind its hull of competing phases."]}}